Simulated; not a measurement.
{"property": "migration barrier of a dopant or an impurity", "host": "ZrO2", "host_structure": "monoclinic", "guest": "As", "defect": "interstitial As", "charge": 5, "unpaired_electrons": 0, "choice_of_charge": "A rough first look in r²SCAN tried the charges +5, +3, +1 and −1. This one was taken as the lowest of those over part of the gap. It needn't be the stable one at a given Fermi level.", "definition": "The highest point of the lowest path that was found on which the guest can travel without end in at least one direction, counted from the defect's lowest form (a form is a relaxed local minimum), at a fixed charge and spin. As for diffusion in equilibrium, the path needn't pass through that form, though a guest that starts there has to get out of it first. The guest may take a host atom's site while that atom stays beside it (within 3.3 Å for the lowest form, unless the path has a lower one, and about 4.7 Å on the way, or 0.3 Å more in the larger cell). It leaves out the energy to form the defect, and any trapping at others.", "method": "Plane-wave PAW DFT in our DFT code, on the host's r²SCAN lattice, with the supercell fixed and all atoms free. Forms were relaxed from many starts and joined by climbing-image elastic bands, in r²SCAN at 420 eV, in 96 sites with one mean-value k-point. The search then went on from its low forms and hops in 240 sites with the Γ point. In all it took 150 relaxations and 157 bands in r²SCAN. r²SCAN's barrier is from single points on the deciding structures, at 520 eV with one mean-value k-point. HSE06's adds to each of those the change from r²SCAN to HSE06 in the 96-site cell, where both relaxed the forms and the bands. HSE06 had no search of its own. The barrier has no spin polarisation. Single points at 420 eV, with the searches' k-points, then tested the lowest form and the highest saddle against r²SCAN's triplet and, if that lay under 2.5 eV above, against a start with opposite spins. Warnings about magnetism can come from those. A charged cell has a uniform background, and no correction, which would nearly cancel in a barrier. There is no zero-point, thermal, spin–orbit or added dispersion term.", "known_errors": "Against measured barriers of interstitials, r²SCAN missed 13 in covalent semiconductors, mostly silicon, by 0.11 eV on average (at worst 0.75 too low); 5 of H, Li and He in TiO₂, SnO₂ and In₂O₃ by 0.42 eV on average (at worst 1.15 too low); and 10 loosely measured ones, most in nitrides, by 0.43 eV on average (at worst 1.15 too low). HSE06 did about as well. None was of a halogen or in HfO₂, ZrO₂ or Al₂O₃, and a measured barrier can include trapping or be along a harder direction. The search can miss a lower form or path. A second one, with other random starts and twice the effort, moved 3 of 97 barriers by over 0.1 eV. VASP, on the same structures, came within 0.02 eV of 18 r²SCAN barriers of closed-shell defects in hosts with a gap, on average, and 0.11 at worst.", "migration_barrier_eV": {"r2SCAN": 2.65, "HSE06": 2.44}, "r2SCAN_barrier_is_for_travel": "along [1 0 1]", "directions": {"about": "These are r²SCAN's as relaxed, and those by extent count from form A. Directions and planes are in the conventional cell, and stand for their equivalents, which together may span more dimensions than one path does. All but the lowest had a lighter search, and so are upper bounds.", "r2SCAN_barriers_by_extent_of_travel_eV": {"along [1 0 1]": 2.66, "in all three dimensions": 2.91}}, "path": {"about": "Structures and energies here are r²SCAN's as relaxed, before the final single points, and energies count from form A. A letter stands for all of a form's copies by symmetry, and a hop may be taken either way. Up to five of the lowest forms are listed, with those on the path. Other atoms than those named may lie well off their sites.", "forms": {"A": {"r2SCAN_energy_eV": 0.0, "is": "As between the sites. Nearest to the guest are 5 O at 1.76 to 1.80 Å."}, "B": {"r2SCAN_energy_eV": 0.89, "is": "As between the sites. Nearest to the guest are 6 O at 1.78 to 1.94 Å."}, "C": {"r2SCAN_energy_eV": 0.97, "is": "As between the sites. Nearest to the guest are 5 O at 1.73 to 1.86 Å."}, "D": {"r2SCAN_energy_eV": 1.01, "is": "As between the sites. Nearest to the guest are 5 O at 1.73 to 1.83 Å."}, "E": {"r2SCAN_energy_eV": 1.05, "is": "As 0.9 Å from a site of Zr, with a displaced Zr atom 2.7 Å from it. Nearest to the guest are 5 O at 1.68 to 1.90 Å."}, "F": {"r2SCAN_energy_eV": 1.05, "is": "As between the sites, with a displaced Zr atom 2.9 Å from it. Nearest to the guest are 4 O at 1.68 to 1.72 Å."}, "G": {"r2SCAN_energy_eV": 1.4, "is": "As between the sites. Nearest to the guest are 6 O at 1.73 to 2.03 Å."}, "H": {"r2SCAN_energy_eV": 1.87, "is": "As between the sites. Nearest to the guest are 4 O at 1.66 to 1.75 Å."}, "I": {"r2SCAN_energy_eV": 2.1, "is": "As between the sites. Nearest to the guest are 5 O at 1.71 to 1.84 Å."}, "J": {"r2SCAN_energy_eV": 2.43, "is": "As between the sites, with a displaced Zr atom 3.0 Å from it. Nearest to the guest are 4 O at 1.67 to 1.73 Å."}}, "hops": [{"hop": 1, "between": ["B", "A"], "largest_moves": "As by 0.9 Å", "r2SCAN_energies_along_it_eV": [0.89, 0.97, 1.26, 0.61, 0.0]}, {"hop": 2, "between": ["G", "B"], "largest_moves": "Zr by 1.3 Å, As by 1.3 Å and O by 1.1 Å", "r2SCAN_energies_along_it_eV": [1.4, 1.62, 1.79, 2.09, 2.55, 2.34, 1.91, 1.44, 0.89]}, {"hop": 3, "between": ["H", "G"], "largest_moves": "Zr by 1.4 Å and As by 0.9 Å", "r2SCAN_energies_along_it_eV": [1.87, 2.05, 1.95, 1.79, 1.61, 1.4]}, {"hop": 4, "between": ["H", "I"], "largest_moves": "O by 0.9 Å and As by 0.5 Å", "r2SCAN_energies_along_it_eV": [1.87, 2.0, 2.31, 2.14, 2.1]}, {"hop": 5, "between": ["I", "J"], "largest_moves": "As by 0.6 Å and O by 0.5 Å", "r2SCAN_energies_along_it_eV": [2.1, 2.13, 2.31, 2.44, 2.43]}, {"hop": 6, "between": ["E", "J"], "largest_moves": "Zr by 1.2 Å, O by 1.2 Å and As by 1.1 Å", "r2SCAN_energies_along_it_eV": [1.05, 1.22, 1.91, 2.19, 2.31, 2.66, 2.58, 2.43], "is_the_highest": true}, {"hop": 7, "between": ["F", "E"], "largest_moves": "O by 0.6 Å", "r2SCAN_energies_along_it_eV": [1.05, 1.08, 1.12, 1.08, 1.05]}, {"hop": 8, "between": ["F", "D"], "largest_moves": "As by 0.6 Å and O by 0.5 Å", "r2SCAN_energies_along_it_eV": [1.05, 1.1, 1.2, 1.05, 1.01]}, {"hop": 9, "between": ["C", "D"], "largest_moves": "As by 1.5 Å and Zr by 1.5 Å", "r2SCAN_energies_along_it_eV": [0.97, 1.62, 1.85, 2.47, 2.24, 1.82, 1.55, 1.22, 1.01]}, {"hop": 10, "between": ["B", "C"], "largest_moves": "O by 0.4 Å", "r2SCAN_energies_along_it_eV": [0.89, 0.91, 0.95, 0.97, 0.97]}, {"hop": 11, "between": ["A", "A"], "largest_moves": "As by 0.7 Å", "r2SCAN_energies_along_it_eV": [0.0, 0.24, 0.29, 0.14, 0.0]}], "a_sequence_of_hops_that_repeats": [1, 2, 3, 4, 5, 6, 7, 8, 9, 10, 1, 11], "at_the_highest_saddle": "Nearest to the guest are 4 O at 1.67 to 1.73 Å."}, "r2SCAN_as_relaxed_by_sites_in_the_supercell_eV": {"96": 2.56, "240": 2.66, "96, for the larger cell's form and saddle": 2.53}, "structures": {"about": "The cells are the host's r²SCAN ones. The atoms are those within 4.5 Å of the guest, in Å from it, as r²SCAN relaxed them. The saddle needn't lie beside the lowest form.", "space_group": "P2_1/c (14)", "conventional_cell_ang": [[5.154, 0.0, 0.0], [0.0, 5.226, 0.0], [-0.872, 0.0, 5.259]], "supercell_ang": [[-3.41, 10.451, -10.518], [3.41, 10.451, 10.518], [14.59, 0.0, 5.259]], "lowest_form": ["As 0.00 0.00 0.00", "O 0.18 0.88 -1.51", "O 0.79 -1.39 -0.74", "O 0.41 -0.58 1.62", "O -1.61 -0.72 0.06", "O -0.22 1.61 0.77", "Zr -1.80 0.55 1.91", "Zr 2.32 -0.02 -1.64", "O 2.59 1.40 -0.08", "O -2.65 1.55 0.05", "Zr 1.66 -2.36 1.19", "Zr -1.02 -2.74 -1.12", "Zr -1.11 2.75 -1.04", "O -1.61 -1.18 -2.47", "O 3.14 -1.11 0.12", "O -0.17 -3.23 0.84", "Zr -3.25 0.06 -1.52", "Zr 1.57 3.04 1.17", "O 1.26 -0.66 -3.35", "O -2.02 1.55 -2.63", "O 2.15 1.53 2.55", "O -0.69 1.15 3.47", "O 0.71 3.60 -0.74", "Zr -0.54 0.34 -3.71", "O -2.52 -1.11 2.80", "Zr 1.12 0.03 3.82", "O 2.60 -1.17 2.79", "Zr 3.78 0.40 1.58", "O 3.09 1.53 -2.72", "O -2.53 -3.66 -0.03", "O 0.26 -4.09 -1.78"], "highest_saddle": ["As 0.00 0.00 0.00", "O -0.19 1.64 0.30", "O -1.21 -1.01 0.61", "O 1.31 -0.55 0.93", "O -0.21 -0.52 -1.64", "Zr 1.77 0.54 -2.19", "O 2.59 1.26 -0.56", "O -2.65 1.27 -0.33", "O 2.08 -1.39 -1.64", "O 0.14 1.77 -2.41", "Zr 0.33 -2.18 2.06", "Zr -2.43 0.32 1.96", "Zr -1.57 -2.52 -1.22", "Zr -1.57 2.74 -1.21", "O -1.16 -0.92 3.04", "O -0.34 -3.45 0.43", "O 2.02 2.02 2.12", "O -0.81 1.65 3.07", "Zr 3.33 0.64 1.41", "O -3.12 -1.26 -1.58", "Zr 0.34 3.21 1.90", "O -3.77 -0.65 0.96", "O 0.14 -3.44 -2.23", "O 1.19 -1.29 3.75", "O -0.79 4.15 0.22", "Zr -1.14 0.73 -4.01", "O 2.09 -3.10 2.14", "Zr 1.36 -2.24 -3.49", "O -2.30 2.09 -3.09", "O -3.18 2.10 2.25", "O 4.34 -0.93 0.17", "Zr -4.39 0.21 -0.84"]}, "warnings_in_any_run_including_those_set_aside": {"cutoff_below_recommended": "The cutoff of 420 eV is below the recommended 500 eV.", "changed_orbitals": "An atom's p, d or f electrons moved to other orbitals or atoms between two SCF runs.", "neb_end_point": "The first end point has a residual force of 0.745 eV/Å, so the barrier from this end point is underestimated.", "barrier_in_doubt": "The path is highest at an end point, so it has no barrier, to the accuracy of force_tolerance.", "lost_moment": "An atom or the cell lost its initial magnetic moment."}, "run_times": ["a first look at one charge, with several r²SCAN relaxations side by side, in our DFT code (97 atoms): 235 s on 16 vCPUs (AMD EPYC).", "a stretch of the search, which is many r²SCAN relaxations and elastic bands, in our DFT code, 5 runs (97 to 241 atoms): 1,440 to 6,311 s each on 16 vCPUs (AMD EPYC).", "r²SCAN single point, in our DFT code, 2 runs (97 atoms): 24 s each on 16 vCPUs (AMD EPYC).", "r²SCAN single point, at the higher cutoff and on the finer mesh, in our DFT code, 8 runs (241 atoms): 60 to 103 s each on 16 vCPUs (AMD EPYC).", "relaxations in r²SCAN and then in HSE06, in our DFT code (97 atoms): 98 s on 16 vCPUs (AMD EPYC).", "elastic bands in r²SCAN and then in HSE06, with their ends' relaxations, in our DFT code, 7 runs (97 atoms): 356 to 800 s each on 16 vCPUs (AMD EPYC).", "HSE06 single point, in our DFT code (97 atoms): 64 s on 16 vCPUs (AMD EPYC).", "r²SCAN single points that test a closed shell against spin-polarised states, in our DFT code, 3 runs (97 to 241 atoms): 58 to 176 s each on 16 vCPUs (AMD EPYC)."]}